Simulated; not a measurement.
{"formula": "KOCN", "space_group": "R3m", "property": "effective masses", "method": {"name": "r²SCAN without spin–orbit coupling or phonons, as the bare bands' conductivity masses, averaged over each edge's carriers at 300 K", "program": "The DFT code and BoltzTraP2 26.3.1", "known_error": "We have no test on bands as narrow as its holes', whose masses depend strongly on the functional, and whose real carriers often hop as small polarons, while in our tests the electrons' masses of 12 semiconductors were 8% off HSE06's."}, "notes": ["A carrier's mass is the harmonic mean over directions.", "The distance to the next band is the least at one k-point, among the states within 0.1 eV of the edge.", "Coordinates of k are in the reciprocal axes of the conventional cell.", "The remaining notes are on the crystal's structure and ground state.", "The gap in r²SCAN is typically 20 to 30% too narrow, by our tests."], "caution": "The crystal's structure or ground state is in some doubt; see the notes after the results.", "values": {"electron_mass_mₑ": 0.67, "electron_masses_by_direction_mₑ": {"in the ab plane": 0.61, "along c": 0.83}, "electron_density_of_states_mass_mₑ": 0.67, "effective_density_of_conduction_states_at_300_K_per_cm3": 1.4e+19, "conduction_bottom_at": "Γ", "distance_to_the_next_conduction_band_eV": 3.47, "hole_mass_mₑ": 4.6, "hole_masses_by_direction_mₑ": {"in the ab plane": 5.8, "along c": 3.2}, "hole_density_of_states_mass_mₑ": 7.5, "effective_density_of_valence_states_at_300_K_per_cm3": 5.1e+20, "valence_top_at": "zone-boundary point k = (0, 0, 1.5)", "distance_to_the_next_valence_band_eV": 0.0}, "structure": {"cell": {"a": 4.149, "c": 15.941}, "sites": [["K", "3a", 0, 0, 0], ["C", "3a", 0, 0, 0.4977], ["O", "3a", 0, 0, 0.5741], ["N", "3a", 0, 0, 0.4233]], "relaxed_in": "r²SCAN", "starting_structure": "a calculated one from the Open Quantum Materials Database"}, "ground_state": {"method": "r²SCAN", "program": "dft", "energy_above_hull_meV_per_atom": 64, "magnetic_order": "none"}, "notes_on_the_results": {"notes": ["Two bands meet at the valence top, to within 5 meV.", "The remaining notes are on the crystal's structure and ground state.", "The crystal lies 64 meV per atom above another structure of this formula, one from our own calculations in space group R-3c."]}, "run_times": {"this_property": ["r²SCAN single point with band energies, 5 runs (4 atoms, 196 k-points): from 6 s (bands at 69 k-points) to 15 s (bands at 320 k-points) on 4 vCPUs (Intel Xeon), summing to 52 s.", "BoltzTraP2, band interpolation and Boltzmann transport (4 atoms, 3 bands, 274 irreducible k-points): 6 s on 4 vCPUs (AMD EPYC).", "Together these used 3.9 vCPU-minutes."]}}